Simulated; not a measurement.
{"formula": "NiRhZn4", "space_group": "C2/m", "property": "orbital make-up of the electronic states", "method": {"name": "r²SCAN, with Löwdin's projections of the states", "program": "our DFT code", "known_error": "In our tests on 61 crystals, our DFT code and VASP agreed within 0.05 eV on a centre and 1 point on a share nine times in ten, but another choice of orbitals often changes a share by 10 to 60% of itself, and typically moves a centre by 0.1 eV, or by 0.3 for an early metal's d and 0.7 for a metal's p."}, "notes": ["Our DFT code projects the states on free atoms' orbitals, made orthogonal by Löwdin's method, and our own script averages over energy, so counts and shares are approximate.", "A shell's centre is the mean energy of the middle 80% of its filled states, over all its element's atoms, and its marks are the means around their 10% and 90% points. Its count includes its share of the bonds, so a formally empty shell has one too.", "In our tests against measurement (in arXiv:1505.05245 and arXiv:2007.11150), r²SCAN put the d states of Zn and Cd 1.6 to 3.2 eV too high.", "Energies are from the Fermi level, and states are counted down to −12 eV, or −17 for Zn 3d. A shell may have gaps between its marks, so its centre is a mean and needn't be a level. Weight in a distant band can pull a mark far out, and the centre too.", "Densities of states are of both spins, and are converged to about 5%, except beside narrow peaks and in dips. Those at the Fermi level are averaged over about 0.1 eV, so beside a steep edge they take in its tail."], "caution": "Some of these results are doubtful; see the notes after them.", "structure": {"cell": {"a": 8.483, "b": 3.5, "c": 5.51, "beta": 108.87}, "sites": [["Ni", "2a", 0, 0, 0], ["Rh", "2c", 0, 0, 0.5], ["Zn", "4i", 0.3374, 0, 0.1621], ["Zn", "4i", 0.3385, 0, 0.6763]], "relaxed_in": "r²SCAN", "starting_structure": "a calculated one from the Alexandria database"}, "values": {"filled_shells": {"Ni 3d": {"electrons_per_atom": 9.1, "centre_eV": -1.61, "lower_mark_eV": -3.2, "upper_mark_eV": -0.9}, "Rh 4d": {"electrons_per_atom": 8.9, "centre_eV": -2.41, "lower_mark_eV": -5.0, "upper_mark_eV": -0.9}, "Zn 3d": {"electrons_per_atom": 10.0, "centre_eV": -7.61, "lower_mark_eV": -8.2, "upper_mark_eV": -7.0}}, "states_at_the_fermi_level_per_eV_per_atom": 0.32, "mean_states_per_eV_per_atom_in_ranges_from_the_fermi_level": {"−1.5 to 0 eV": 0.86, "−0.3 to 0 eV": 0.36, "0 to 0.3 eV": 0.31, "0 to 1.5 eV": 0.32}, "shares_at_the_fermi_level_percent": {"Rh 4d": 23, "Ni 3d": 19, "Zn 3d": 2, "the rest": 56}, "states_at_the_fermi_level_per_eV_per_atom_of_its_element": {"Ni 3d": 0.36, "Rh 4d": 0.44, "Zn 3d": 0.009}}, "ground_state": {"method": "r²SCAN", "program": "our DFT code", "energy_above_hull_meV_per_atom": 72, "magnetic_order": "none"}, "notes_on_the_results": {"notes": ["Within 1.5 eV of the Fermi level the density of states, per eV and atom and averaged over about 0.1 eV, is highest (1.71) at the lower end of that range. Within 1.5 eV of the Fermi level it is lowest (0.26) at the upper end of that range.", "The rest of the states lies in shells that aren't named, such as most elements' outer s, or in no orbital, as between the atoms. At the Fermi level it is so large that the named shells are a poor description. Most metals' empty p shells aren't projected on, so their neighbours' counts and shares take in part of that weight."]}, "run_times": {"this_property": ["Our DFT code, r²SCAN single point with density of states (6 atoms, 847 k-points, 5,200-point k-mesh for the density of states): 25 s on 16 vCPUs (AMD EPYC)."]}}